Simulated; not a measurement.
{"material": "amorphous Sn₆₂In₃₈ oxide", "family": "amorphous oxide semiconductors", "design": {"base": "Sn", "second": "In", "second_percent": 38, "third": null, "third_percent": 0, "fourth": null, "fourth_percent": 0}, "nominal_atomic_percent": {"In": 13.52, "O": 64.41, "Sn": 22.06}, "method": "One cell of this glass, which learned potentials quenched from the melt and DFT then relaxed. One cell's values scatter about the glass's. Springs kept the hot anions from pairing. So fast a quench leaves more disorder than a real glass has, and the composition may really crystallise or unmix. VASP then calculated the cells in r²SCAN+rVV10 at one k-point, without spin. A cell counts as relaxed if no force is over 0.15 eV/Å. A learned potential proposes how the ions follow a strain or a field, and directions in which it slides are pinned. That can leave one cell's modulus a fifth too high. The moduli are Voigt's averages, an upper bound. Neighbours are counted within 1.32 times the cation's usual distance to its three nearest anions, and their means are over the cations. The mean bond length averages each kind of bond's median. The formation energy is from the elements' crystals and molecules, whose runs had their own cutoff and k-meshes, with no correction. The electrons' responses are plain r²SCAN's. The spectrum is of independent electrons on a finer mesh, with the empty bands raised by HSE06's shift. Tauc's line is fitted where α is 30,000 to 200,000 per cm, and no gap is given where it ends well below the cells' lowest transitions. The index is at 633 nm, from ε∞ in a finite field, with that spectrum's dispersion.", "check_against_measurements": {"summary": "Against measurements on dense films and bulk glasses of oxides and oxynitrides, this method's mean error, and its root-mean-square error in a change, were: density 1% low and 5% (45 cases); Young's modulus 18% low and 21% (29 cases); index 1% high and 3% (34 cases); dielectric constant κ 3% low and 37% (76 cases); Tauc gap 13% low and 23% (31 cases, and 1 with no value). Over amorphous materials of all sorts, they were 1% high and 2% for 50 bond lengths, and 1% high and 13% for 53 coordination numbers. No formation energy or thermal conductivity was compared.", "properties": {"density": {"bar": "met", "least_change_taken_as_resolved": "12%"}, "Young's modulus": {"bar": "missed, with an error in a change of 21% (23% among films), against a bar of 11% and 64% for predicting no change", "least_change_taken_as_resolved": "26%"}, "refractive index": {"bar": "missed, with an error in a change of 4.1% among films, against a bar of 3.5% and 19% for predicting no change", "least_change_taken_as_resolved": "7%"}, "dielectric constant κ": {"bar": "missed, with an error in a change of 37% (45% among films), against a bar of 15% and 90% for predicting no change", "least_change_taken_as_resolved": "57%"}, "mean bond length": {"bar": "missed, with an error in a change of 2.7% among films, against a bar of 2% and 22% for predicting no change", "least_change_taken_as_resolved": "4%"}, "mean coordination number": {"bar": "missed, with an error in a change of 13% (15% among films), against a bar of 10% and 69% for predicting no change", "least_change_taken_as_resolved": "17%"}}}, "atoms_in_the_cell": {"In": 14, "O": 67, "Sn": 23}, "density_g_per_cm3": 6.676, "youngs_modulus_gpa": 128.497, "mean_coordination": 5.865, "mean_bond_length_angstrom": 2.106, "formation_energy_ev_per_atom": -1.768, "bulk_modulus_gpa": 110.881, "shear_modulus_gpa": 49.163, "failures": [], "structure_from_the_learned_potential": {"cubic_cell_side_angstrom": 11.06, "positions_angstrom": {"In": [[10.123, 5.937, 2.674], [1.716, 4.084, 4.488], [2.392, 7.336, 3.395], [9.132, 0.098, 8.652], [8.344, 0.883, 3.703], [9.852, 0.184, 0.83], [5.915, 1.929, 8.518], [1.951, 5.413, 0.828], [0.996, 0.498, 3.86], [7.682, 6.393, 5.268], [4.846, 7.904, 0.558], [2.528, 4.455, 7.609], [5.33, 6.94, 8.134], [9.81, 3.275, 5.684]], "O": [[3.436, 4.713, 5.662], [4.035, 7.791, 9.679], [3.156, 1.035, 0.459], [6.447, 4.956, 4.207], [10.34, 1.115, 2.766], [5.325, 1.112, 2.234], [3.156, 8.609, 7.513], [2.173, 5.383, 2.916], [4.136, 2.736, 9.4], [3.095, 3.583, 0.57], [6.482, 8.207, 5.487], [9.213, 7.27, 0.393], [0.984, 1.206, 9.142], [1.389, 7.117, 5.337], [8.495, 9.198, 7.71], [2.207, 11.015, 6.183], [0.354, 9.743, 4.77], [9.812, 9.633, 10.122], [8.128, 2.378, 4.97], [0.652, 10.197, 0.989], [2.683, 0.105, 2.77], [10.45, 11.002, 7.093], [4.647, 7.016, 3.384], [5.288, 10.603, 5.423], [7.302, 0.548, 7.761], [4.149, 5.305, 8.736], [1.473, 6.232, 8.098], [6.669, 3.808, 9.262], [1.154, 7.249, 10.792], [9.203, 1.461, 10.236], [8.346, 6.814, 3.217], [4.116, 5.874, 0.684], [2.588, 2.379, 7.104], [0.413, 8.516, 7.413], [10.241, 2.486, 7.692], [4.432, 0.418, 8.075], [2.314, 9.776, 9.853], [9.089, 4.157, 9.868], [6.586, 5.751, 6.988], [9.457, 9.391, 1.982], [11.04, 4.829, 1.121], [1.633, 2.625, 2.886], [3.115, 8.465, 1.609], [0.639, 4.554, 6.272], [1.371, 3.89, 9.455], [6.519, 1.425, 10.56], [0.444, 1.973, 5.251], [6.168, 4.128, 0.784], [5.418, 2.46, 6.489], [6.229, 9.388, 2.495], [8.319, 10.305, 5.155], [3.731, 2.064, 4.498], [9.587, 7.434, 5.639], [8.814, 3.21, 1.609], [5.844, 9.014, 8.118], [0.383, 2.179, 0.332], [0.446, 7.446, 2.433], [9.048, 5.03, 6.549], [4.678, 10.042, 11.042], [7.952, 0.534, 1.717], [10.538, 4.2, 3.777], [9.564, 6.676, 8.501], [3.216, 8.975, 4.459], [4.49, 3.821, 2.989], [7.189, 9.199, 0.015], [6.462, 6.843, 1.286], [7.058, 6.712, 9.46]], "Sn": [[7.859, 8.212, 1.767], [10.877, 8.387, 0.807], [5.163, 8.868, 4.129], [4.745, 4.364, 10.42], [3.952, 1.019, 6.18], [9.893, 9.369, 6.063], [8.513, 8.111, 9.624], [2.35, 2.254, 10.228], [6.231, 11.019, 0.913], [8.053, 5.225, 8.384], [1.892, 8.97, 5.974], [7.721, 3.021, 11.052], [10.789, 3.038, 2.054], [3.572, 2.013, 2.364], [5.025, 3.719, 4.981], [10.64, 2.906, 9.613], [5.522, 5.428, 2.379], [1.879, 7.911, 9.044], [2.632, 10.243, 0.9], [4.186, 9.764, 8.99], [0.866, 1.325, 7.119], [10.949, 6.413, 6.801], [6.845, 9.979, 6.619]]}}, "structure_relaxed_by_dft": {"cubic_cell_side_angstrom": 11.04, "positions_angstrom": {"In": [[10.106, 5.93, 2.68], [1.726, 4.077, 4.485], [2.388, 7.32, 3.382], [9.12, 0.101, 8.645], [8.313, 0.894, 3.684], [9.848, 0.19, 0.826], [5.904, 1.921, 8.502], [1.944, 5.395, 0.819], [0.996, 0.491, 3.848], [7.67, 6.378, 5.261], [4.835, 7.883, 0.551], [2.534, 4.446, 7.596], [5.308, 6.934, 8.102], [9.787, 3.264, 5.674]], "O": [[3.453, 4.718, 5.654], [4.011, 7.772, 9.663], [3.163, 1.031, 0.448], [6.455, 4.949, 4.189], [10.314, 1.113, 2.77], [5.322, 1.119, 2.234], [3.173, 8.567, 7.483], [2.151, 5.369, 2.906], [4.13, 2.737, 9.369], [3.097, 3.566, 0.574], [6.468, 8.189, 5.478], [9.189, 7.248, 0.392], [0.987, 1.201, 9.126], [1.385, 7.088, 5.337], [8.477, 9.171, 7.693], [2.198, 10.986, 6.189], [0.354, 9.715, 4.755], [9.814, 9.611, 10.1], [8.092, 2.393, 4.948], [0.657, 10.178, 0.991], [2.688, 0.104, 2.758], [10.43, 10.978, 7.084], [4.647, 7.001, 3.374], [5.273, 10.584, 5.415], [7.289, 0.543, 7.756], [4.138, 5.305, 8.728], [1.467, 6.21, 8.103], [6.66, 3.804, 9.238], [1.142, 7.238, 10.77], [9.181, 1.475, 10.221], [8.33, 6.816, 3.222], [4.107, 5.858, 0.683], [2.575, 2.377, 7.092], [0.417, 8.507, 7.414], [10.216, 2.488, 7.687], [4.412, 0.415, 8.063], [2.298, 9.772, 9.82], [9.072, 4.162, 9.855], [6.561, 5.732, 6.969], [9.439, 9.381, 1.986], [11.011, 4.821, 1.115], [1.633, 2.622, 2.877], [3.106, 8.442, 1.602], [0.639, 4.537, 6.269], [1.374, 3.895, 9.453], [6.494, 1.427, 10.542], [0.441, 1.964, 5.239], [6.167, 4.111, 0.787], [5.418, 2.451, 6.481], [6.214, 9.383, 2.491], [8.301, 10.291, 5.138], [3.717, 2.067, 4.491], [9.573, 7.409, 5.632], [8.796, 3.21, 1.62], [5.84, 9.004, 8.108], [0.387, 2.168, 0.336], [0.442, 7.444, 2.437], [9.025, 5.008, 6.553], [4.677, 10.02, 11.016], [7.94, 0.541, 1.695], [10.514, 4.193, 3.78], [9.546, 6.665, 8.494], [3.208, 8.963, 4.446], [4.483, 3.816, 2.985], [7.189, 9.191, 0.003], [6.459, 6.83, 1.274], [7.029, 6.701, 9.439]], "Sn": [[7.845, 8.203, 1.771], [10.851, 8.372, 0.802], [5.153, 8.851, 4.122], [4.745, 4.357, 10.398], [3.938, 1.019, 6.167], [9.871, 9.348, 6.043], [8.488, 8.099, 9.608], [2.354, 2.247, 10.201], [6.216, 11.002, 0.906], [8.031, 5.217, 8.375], [1.89, 8.947, 5.963], [7.717, 3.005, 11.035], [10.774, 3.032, 2.058], [3.564, 2.022, 2.35], [5.039, 3.712, 4.974], [10.624, 2.915, 9.606], [5.522, 5.413, 2.369], [1.866, 7.903, 9.022], [2.633, 10.225, 0.896], [4.177, 9.742, 8.972], [0.858, 1.319, 7.107], [10.934, 6.393, 6.796], [6.832, 9.963, 6.606]]}}, "run_times": ["melt and quench on the learned potential PET-MAD-S 1.6, 3 runs (101 to 104 atoms): 3,300 to 8,078 s each on 16 vCPUs (AMD EPYC).", "r²SCAN+rVV10 relaxation in VASP, 6 runs (101 to 104 atoms): 597 to 3,002 s each on 16 vCPUs (AMD EPYC, Intel Xeon).", "r²SCAN response to a field in VASP, 4 runs (101 to 104 atoms): 1,452 to 2,084 s each on 16 vCPUs (AMD EPYC, Intel Xeon).", "r²SCAN+rVV10 force constants in VASP, 4 runs (101 to 104 atoms): 841 to 1,407 s each on 16 vCPUs (AMD EPYC, Intel Xeon).", "r²SCAN+rVV10 elastic constants in VASP, 6 runs (101 to 104 atoms): 1,154 to 1,921 s each on 16 vCPUs (AMD EPYC, Intel Xeon).", "HSE06 levels in VASP, 4 runs (101 to 104 atoms): 206 to 450 s each on 16 vCPUs (AMD EPYC, Intel Xeon).", "r²SCAN optical spectrum in VASP, 4 runs (101 to 104 atoms): 1,876 to 2,347 s each on 16 vCPUs (AMD EPYC, Intel Xeon).", "melt and quench on the learned potential PET-MAD-S 1.6, 3 runs (101 to 104 atoms): 8,531 to 8,857 s each on 4 vCPUs (AMD EPYC)."]}